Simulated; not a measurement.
{"formula": "BiCrAsO6", "space_group": "C2", "property": "electronic permittivity and Born charges", "method": {"name": "HSE06 perturbation theory, with the ions held, on the structure from r²SCAN+U (U = 1 eV on Cr), in its magnetic order and averaged over that order's domains", "program": "dft", "known_error": "In our tests of HSE06 on 15 magnetic insulators, beside four in which it gave no value or didn't finish, the electronic permittivity was typically 6% from the measured one, and no crystal's mean error was much over 10%, except in two compounds of Eu, whose values were 20 and 51% too high."}, "notes": ["The indices and the reflectance, at normal incidence, hold well below the gap and above the vibrations, and the polarisability is by Clausius and Mossotti's relation. A single permittivity is a mean over directions, and the single index and the reflectance follow from the mean electronic permittivity. The principal indices are listed lowest first, and the birefringence is their spread.", "Tensors have x along a and y in the plane of a and b, and a Born tensor is that of the atom at its site's listed position, with a row for each direction of the field. An element's sites are numbered in the structure's order.", "The structure's stability wasn't tested in HSE06.", "The values leave out spin–orbit coupling.", "The remaining notes are on the crystal's structure and ground state.", "r²SCAN+U can choose the wrong magnetic order, or give one to a crystal that really has none."], "caution": "Some of these results are doubtful; see the notes after them.", "structure": {"cell": {"a": 5.029, "b": 8.532, "c": 4.974, "beta": 91.23}, "sites": [["Bi", "2a", 0, 0, 0], ["Cr", "2b", 0, 0.6654, 0.5], ["As", "2b", 0, 0.3236, 0.5], ["O", "4c", 0.1253, 0.4847, 0.705], ["O", "4c", 0.1793, 0.1814, 0.7114], ["O", "4c", 0.2002, 0.7993, 0.7089]], "relaxed_in": "r²SCAN+U (U = 1 eV on Cr)", "starting_structure": "a calculated one from the Alexandria database"}, "values": {"electronic_permittivity": 5.52, "refractive_index": 2.35, "principal_refractive_indices": [2.261, 2.331, 2.449], "birefringence": 0.188, "reflectance_below_the_gap": 0.162, "electronic_polarisability_Å3_per_formula_unit": 15.3, "electronic_permittivity_tensor": [[5.66, 0, 0.43], [0, 5.44, 0], [0.43, 0, 5.45]], "born_charges_e": [{"site": "Bi", "mean": 5.36, "tensor": [[4.84, 0, 0.42], [0, 4.75, 0], [0.07, 0, 6.5]]}, {"site": "Cr", "mean": 4.67, "tensor": [[5.57, 0, 0.74], [0, 4.56, 0], [0.5, 0, 3.87]]}, {"site": "As", "mean": 4.89, "tensor": [[5.64, 0, -0.5], [0, 5.6, 0], [0.75, 0, 3.42]]}, {"site": "O1", "mean": -2.57, "tensor": [[-2.72, 0.23, -1.47], [0.17, -2.67, 0.15], [-1.4, 0.18, -2.33]]}, {"site": "O2", "mean": -2.42, "tensor": [[-2.67, -0.16, 0.99], [-0.23, -2.22, 1.11], [0.72, 1.13, -2.38]]}, {"site": "O3", "mean": -2.47, "tensor": [[-2.64, -0.25, 0.14], [-0.47, -2.57, -1.15], [0.02, -1.27, -2.19]]}]}, "ground_state": {"method": "r²SCAN+U", "program": "dft", "energy_above_hull_meV_per_atom": 42, "magnetic_order": "antiferromagnetic"}, "notes_on_the_results": {"notes": ["Where the gap without exact exchange is narrow or closed, as it is here, HSE06's electronic permittivity can be far off. In our test on PbS, as HSE06 relaxed it, it was 24% too low.", "The remaining notes are on the crystal's structure and ground state.", "In our tests on oxides of tetravalent or pentavalent Cr, so narrow a gap in r²SCAN with a U was typically a quarter of HSE06's. So it may be several times too narrow, though the only one that we could set against measurement was too wide."]}, "run_times": {"this_property": ["HSE06 single point (18 atoms, 50 k-points, spin-polarised): 6.7 min on 16 vCPUs (AMD EPYC).", "HSE06 DFPT permittivity and Born charges with their ground state (18 atoms, 50 k-points, further k-points of its own for the field's response, spin-polarised): 8.1 min on 32 vCPUs (AMD EPYC).", "Together these used 6.1 vCPU-hours."]}}